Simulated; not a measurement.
{"formula": "MgZr4S8", "space_group": "C2/m", "property": "relaxed structure and formation energy", "method": {"name": "r²SCAN", "program": "dft", "known_error": "On compounds other than oxides and halides in our tests, it missed measured formation enthalpies by 0.06 eV per atom and volumes by 1.6% on average. Its competing phases and elements may have used any of our builds. Put on one zero, their energies agreed within 0.13 meV per atom in nine of ten, but about one magnetic run in fifty ended in another state."}, "notes": ["A learned potential took the relaxation's first steps, and DFT finished it. No distortion of lower symmetry was looked for, except any that an order of spins or orbitals brings, so the crystal may be unstable against one.", "The hull is built from a list of measured and predicted phases of these elements, in the same method. Most of those were relaxed by a learned potential and then loosely by DFT, which in a few left the potential's cell as it was.", "In our tests the cohesive energies of 22 transition metals missed by 0.4 eV per atom on average, and a compound carries its elements' errors in proportion.", "The states at the Fermi level are averaged over about 0.1 eV.", "A label such as Zr1 counts that element's sites, in the structure's order.", "Through its 6 S, Mg shares faces with 2 Zr, and corners with 12 Zr. Through its 6 S, Zr1 shares edges with 6 Zr, and corners with 4 Mg. Through its 6 S, Zr2 shares a face with 1 Mg, edges with 6 Zr, and corners with 2 Mg.", "The formation energy is relative to hcp Mg, ω-Zr (lower in r²SCAN than its usual form) and orthorhombic S₈."], "structure": {"cell": {"a": 12.571, "b": 7.282, "c": 8.795, "beta": 134.94}, "sites": [["Mg", "2a", 0, 0, 0], ["Zr", "4h", 0, 0.2568, 0.5], ["Zr", "4i", 0.265, 0, 0.5256], ["S", "4i", 0.0277, 0, 0.7319], ["S", "4i", 0.4573, 0, 0.2517], ["S", "8j", 0.2112, 0.2409, 0.2547]], "relaxed_in": "r²SCAN", "before_relaxation": {"source": "a calculated one from the Alexandria database", "space_group": "C2/m", "cell": {"a": 12.574, "b": 7.279, "c": 8.863, "beta": 134.62}, "sites": [["Mg", "2a", 0, 0, 0], ["Zr", "4h", 0, 0.2569, 0.5], ["Zr", "4i", 0.2634, 0, 0.5221], ["S", "4i", 0.0288, 0, 0.7328], ["S", "4i", 0.4581, 0, 0.253], ["S", "8j", 0.2111, 0.2422, 0.2544]]}}, "values": {"formation_energy_eV_per_atom": -1.786, "energy_above_hull_meV_per_atom": 19, "cohesive_energy_eV_per_atom": 5.49, "band_gap_eV": 0.0, "states_at_fermi_level_per_eV_per_atom": 0.39, "unenhanced_sommerfeld_coefficient_mJ_per_K2_per_mol_of_atoms": 0.91, "density_g_per_cm3": 3.76, "volume_Å3_per_atom": 21.92, "magnetic_order": "none", "dimensions_of_bonding": 3, "is_polar": false, "nearest_neighbours_Å": {"Zr–S": 2.52, "Mg–S": 2.6}, "neighbours": {"Mg": "6 S (4 at 2.60 and 2 at 2.62 Å) [MgS₆ octahedron, angles 85 to 95°]", "Zr1": "6 S (2 at 2.56 and 4 at 2.60 Å) [ZrS₆ octahedron]", "Zr2": "6 S (1 at 2.52, 2 at 2.56 and 3 at 2.63 Å) [ZrS₆ octahedron, angles 84 to 95°]", "S1": "3 Zr (2 at 2.60 and 1 at 2.63 Å) and 1 Mg at 2.62 Å", "S2": "3 Zr (1 at 2.52 and 2 at 2.56 Å)", "S3": "3 Zr (1 at 2.56, 1 at 2.60 and 1 at 2.63 Å) and 1 Mg at 2.60 Å"}, "shortest_distances_of_other_pairs_Å": {"Mg–Zr": 3.27, "Zr–Zr": 3.54}, "lowest_mixture_of_other_formulas": [{"formula": "Zr5S8", "space_group": "R-3m", "share_of_atoms": 0.5, "formation_energy_eV_per_atom": -1.854, "structure_is_by_analogy": true}, {"formula": "ZrS2", "space_group": "P-3m1", "share_of_atoms": 0.346, "formation_energy_eV_per_atom": -1.793, "structure_is_from": "the Materials Project"}, {"formula": "MgS", "space_group": "Fm-3m", "share_of_atoms": 0.154, "formation_energy_eV_per_atom": -1.677, "structure_is_from": "the Materials Project"}], "energy_above_that_mixture_meV_per_atom": 19}, "notes_on_the_results": {"notes": ["Another structure of this formula, one built by analogy in space group R-3m, lies 6 meV per atom above the crystal.", "No lower state came from starting with parallel or opposed spins."]}, "run_times": {"relaxation_and_ground_state": ["The learned potential PET-MAD, first guess at the structure, which DFT may not use (13 atoms): 15 s on 4 vCPUs (AMD EPYC).", "r²SCAN single point, 4 runs (13 atoms): from 10 s (108 k-points, light settings) to 18 s (128 k-points, light settings) on 4 vCPUs (AMD EPYC), summing to 58 s.", "r²SCAN single point, 9 runs: from 8 s to 17 s (both of those: 13 atoms, 108 k-points, spin-polarised, light settings) on 16 vCPUs (AMD EPYC), summing to 1.8 min.", "r²SCAN relaxation (13 atoms, 5×5×5 k-mesh, 7 steps): 14 s on 16 vCPUs (AMD EPYC).", "r²SCAN single point with band energies (13 atoms, 180 k-points, bands at 239 k-points): 14 s on 16 vCPUs (AMD EPYC).", "Together these used 41 vCPU-minutes."]}}